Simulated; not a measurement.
{"formula": "TlBr", "space_group": "Pm-3m", "property": "sound speeds, the Debye temperature, and rough estimates of the thermal conductivity", "method": {"name": "Christoffel's equation for sound, starting from the crystal as relaxed in r²SCAN+rVV10", "program": "dft", "run_in": "r²SCAN+rVV10", "by_quantity": ["Debye temperature, longitudinal speed of sound, transverse speed of sound: r²SCAN+rVV10, from the elastic constants"], "in_general": "The elastic constants, from strained cells in the ground state's own method, give the speeds and the Debye temperature. Cahill's model gives the conductivity of a glass, and Slack's formula a rough one for the crystal, with no scattering calculated and the anharmonicity guessed from Poisson's ratio. In our test on 51 measured crystals, with r²SCAN's elastic constants, Slack's was typically off by a factor of 2.6, either way. The ground state's own program gives the stresses. Our own scripts fit the elastic constants to them, and apply the published formulas."}, "structure": {"cell": {"a": 3.946}, "sites": [["Tl", "1a", 0, 0, 0], ["Br", "1b", 0.5, 0.5, 0.5]], "relaxed_in": "r²SCAN+rVV10", "starting_structure": "a measured one from the Crystallography Open Database"}, "values": {"longitudinal_sound_speed_of_a_polycrystal_in_km/s": 2.41, "shear_sound_speed_of_a_polycrystal_in_km/s": 1.26, "Debye_mean_of_the_sound_speeds_in_km/s": 1.41, "highest_sound_speed_in_any_direction_in_km/s": 2.45, "lowest_sound_speed_in_any_direction_in_km/s": 1.22, "acoustic_impedance_of_a_polycrystal_in_MRayl": 18.5, "Debye_temperature_from_the_elastic_constants_in_K": 134, "least_lattice_thermal_conductivity_at_300_K_by_Cahill's_model_in_W/(m_K)": 0.28, "lattice_thermal_conductivity_at_300_K_by_Slack's_formula_in_W/(m_K)": 2.1}, "notes_on_the_results": {"notes": ["Sound, from the elastic constants by the DFT code's r²SCAN+rVV10: in a polycrystal 2.41 km/s lengthwise and 1.26 in shear, from a bulk modulus of 28.2 GPa, a shear modulus of 12.3 GPa and a density of 7.68 g/cm³. Its acoustic impedance is 18.5 MRayl.", "The three waves' speeds in km/s are 2.45, 1.22 and 1.22 along a. Over all directions they range from 1.22 to 2.45.", "Debye temperature: 134 K, from a mean speed of 1.41 km/s, which is over the single crystal's directions and weights the slowest waves most.", "Cahill's model gives 0.28 W/(m K) at 300 K for the conductivity that its lattice would have as a glass, which is roughly the least that it could have.", "Slack's formula gives 2.1 W/(m K) at 300 K, for 2 atoms in the primitive cell and a Grüneisen parameter of 1.84, which is only guessed from Poisson's ratio, 0.31. No scattering of phonons was calculated."]}, "run_times": {"this_calculation": ["r²SCAN+rVV10 relaxation in a fixed cell for the elastic constants, 2 runs (2 atoms, 500 k-points, 1 step): 4 to 5 s each on 4 vCPUs (Intel Xeon)."]}}